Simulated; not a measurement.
{"formula": "Pt4Ag3", "space_group": "Cm", "property": "plasma frequency and Fermi velocity", "method": {"name": "r²SCAN", "program": "The DFT code and BoltzTraP2 26.3.1", "known_error": "In our tests on 28 metals, its plasma frequencies missed the measured ones by 13% in the median and were mostly too high, most of all in the magnets Fe and FeSn, at 1.7 and 2.6 times the measured."}, "notes": ["BoltzTraP2 interpolated the bands from 1403 irreducible k-points. The sums over the Fermi surface are at 300 K, without spin–orbit coupling. The plasma frequency is Drude's, unscreened. All electrons are taken to have one mean free path λ, which isn't calculated. Correlations that make electrons heavier are left out."], "structure": {"cell": {"a": 8.928, "b": 3.992, "c": 6.34, "beta": 98.31}, "sites": [["Pt", "2a", 0, 0, 0], ["Pt", "2a", 0.1329, 0, 0.4422], ["Pt", "2a", 0.2856, 0, 0.8631], ["Pt", "2a", 0.5712, 0, 0.7294], ["Ag", "2a", 0.425, 0, 0.2929], ["Ag", "2a", 0.7121, 0, 0.1542], ["Ag", "2a", 0.8506, 0, 0.5777]], "relaxed_in": "r²SCAN", "starting_structure": "a calculated one from the Alexandria database"}, "values": {"plasma_frequency_eV": 3.11, "rms_fermi_velocity_1e5_m_per_s": 2.78, "resistivity_times_mean_free_path_1e-16_ohm_m2": 16.6, "lowest_plasma_frequency_eV": 2.96, "highest_plasma_frequency_eV": 3.2, "resistivity_times_mean_free_path_along_best_axis_1e-16_ohm_m2": 14.6, "resistivity_times_mean_free_path_along_worst_axis_1e-16_ohm_m2": 18.4}, "ground_state": {"method": "r²SCAN", "program": "dft", "energy_above_hull_meV_per_atom": 84, "magnetic_order": "none"}, "notes_on_the_results": {"notes": ["The plasma frequency is 3.20 eV along b, 3.16 at 12° from c and 2.96 at 12° from the normal to the bc plane, with a root mean square of 3.11. On their own k-mesh, these sums have 0.76 states per eV and atom at the Fermi level.", "The resistivity times λ is 14.6 × 10⁻¹⁶ Ω m² along b, 17.3 at 5° from the normal to the ab plane and 18.4 at 5° from a, with a harmonic mean of 16.6."]}, "run_times": {"this_property": ["r²SCAN single point with band energies, 6 runs (7 atoms, 400 k-points): from 10 s (bands at 216 k-points) to 23 s (bands at 702 k-points) on 16 vCPUs, summing to 98 s.", "BoltzTraP2, band interpolation and Boltzmann transport, 3 runs (7 atoms, 5 bands): from 8 s (216 irreducible k-points) to 16 s (1,403 irreducible k-points) on 4 vCPUs (AMD EPYC), summing to 34 s.", "Together these used 28 vCPU-minutes."]}}